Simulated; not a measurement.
{"formula": "TlCu6S4", "space_group": "I4/mmm", "property": "optical response and colour of a metal", "method": {"name": "r²SCAN", "program": "dft", "known_error": "In our tests on 21 metals, its reflectance near 633 nm missed the measured one by 4 percentage points in the median, but by 19 to 28 in copper, TiN and AuAl₂, and in an earlier test by 38 in VN."}, "notes": ["The spectrum is that of independent particles, without local fields or spin–orbit coupling. The free electrons' damping isn't calculated, but taken as 0.1 eV. The transitions between bands are smeared by 0.1 eV, and their lifetimes, which would smooth peaks and dips, are left out.", "A reflectance is a flat surface's at normal incidence, and the colour is that of its mirror reflection in daylight. They and ε are means over polarisations. The film is free-standing and has that mean ε, and the sunlight is AM1.5G. The sphere is far smaller than the wavelength, and a value for a range is a mean over photon energy. The dip is the lowest clear local minimum from 390 to 750 nm, and its place is only rough.", "r²SCAN puts the filled d bands of Cu too high, so any transitions from them begin too low, in a true metal by some tenths of an eV.", "The lowest plasmon is taken as the first energy at which ε₁ rises through zero with an ε₂ under 2, or under 5 if that zero is sharp. The strongest peak of energy loss can lie far higher. Over 8 eV ε₁ often grazes zero, so the plasmon can be many eV wide, and another zero could have counted. Its energy hasn't been tested against measurement."], "structure": {"cell": {"a": 3.893, "c": 24.2}, "sites": [["Tl", "2a", 0, 0, 0], ["Cu", "4d", 0, 0.5, 0.25], ["Cu", "8g", 0, 0.5, 0.13], ["S", "4e", 0, 0, 0.1944], ["S", "4e", 0, 0, 0.4183]], "relaxed_in": "r²SCAN", "starting_structure": "a calculated one from the Materials Project"}, "values": {"unscreened_plasma_energy_of_free_electrons_eV": 1.87, "least_unscreened_plasma_energy_over_polarisations_eV": 0.91, "polarisation_of_plasmon_and_onset": "across c", "lowest_plasmon_eV": 19.29, "interband_onset_eV": null, "reflectance_percent": {"450 nm": 26, "550 nm": 28, "633 nm": 30, "650 nm": 30}, "permittivity_at_633_nm": {"ε1": 10, "ε2": 4.8}, "dip_in_reflectance": {"wavelength_nm": 450, "reflectance_percent": 26}, "interband_ε2": {"0.5 eV": 6.9, "0.75 eV": 8.1, "1 eV": 4.4, "1.25 eV": 7.2, "1.5 eV": 0.62, "2 eV": 5.3, "3 eV": 4.5, "5 eV": 7.1}, "colour_CIELAB": {"L*": 61, "a*": 0, "b*": 2, "C*": 2}, "sunlight_absorbed_by_an_opaque_piece_percent": 71, "daylight_through_a_10_nm_film_percent": 55, "width_of_hyperbolic_range_eV": 0.0, "absorption_of_a_small_sphere_in_water_um2_per_um3": {"400 to 700 nm": 7.4, "700 to 1350 nm": 4.9}, "mean_interband_ε2_from_800_to_2500_nm": 5.5}, "ground_state": {"method": "r²SCAN", "program": "dft", "energy_above_hull_meV_per_atom": 23, "magnetic_order": "none"}, "notes_on_the_results": {"notes": ["The free electrons' plasma energy is 1.87 eV (2.2 across c and 0.9 along c). The plasmon is given for light polarised across c, where the crystal conducts best. That polarisation's ε₁ first rises through zero at 0.76 eV, but with an ε₂ of 3.2 that is too damped to count as a plasmon. With such a loss a zero counts only if its width is under a fifth of its energy, and this one's width is 0.22 eV, which depends on the assumed damping. The lowest zero that is sharp, or has little loss, is the plasmon at 19.29 eV.", "Up to 8 eV, the mean ε₂ of the transitions between bands has local peaks of 7.9 at 1.2 eV, 6.3 at 2.6 eV, 9.3 at 3.6 eV and 9.6 at 6.1 eV. For light polarised across c, the ε₂ of the transitions between bands is already over 1 at 0.3 eV, the lowest energy that is looked at, so no onset is given. A clear window, in which it stays under 1 just above the plasmon, is looked for only where the plasmon lies under 5 eV.", "Between 0.5 and 5 eV, a small sphere of it in water absorbs with its most prominent peak at 1.32 eV, where its cross-section for each volume is 13 μm² per μm³ and ε is 0.70 + 3.5i for the polarisation that absorbs most. By 5 eV that cross-section has risen further, to 26. The sphere's plasmon needs ε₁ near −3.5 and a small ε₂.", "From 0.31 eV to 0.75 eV, ε₁ is negative for one polarisation and positive for another, and that is the widest of several such stretches. But to count as hyperbolic it has to be larger in size than ε₂ in both, and no such range is 0.05 eV wide. Within that stretch it comes nearest at 0.48 eV, where ε is −15 + 8.4i across c and 13 + 13i along c.", "The remaining notes are on the crystal's structure and ground state.", "The ground state's Fermi level lies about 0.4 eV below a gap of about 1.0 eV, with 1 hole between them for every 11 atoms."]}, "run_times": {"this_property": ["r²SCAN single point with independent-particle optics (11 atoms, 324 k-points, 55 empty bands): 21 min on 4 vCPUs (AMD EPYC)."]}}